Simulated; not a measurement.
{"formula": "CaCuAs", "space_group": "P6_3/mmc", "property": "point defect", "of": {"defect": "interstitial Cu"}, "method": {"name": "HSE06 supercell at one k-point, with the atoms held where r²SCAN left them after a search in PBEsol, and corrected for its size", "program": "VASP 6.6.1, with our DFT code for the band gap and the permittivities, and pydefect 0.10.1 for the correction"}, "notes": ["Charges from +3 to −3 were calculated, in a supercell of 48 atoms whose images lie 10.7 Å apart. There, at one mean-value k-point, away from Γ, VASP relaxed 16 defect structures with PBEsol, and then, with r²SCAN, the best at each charge that the defect held. A relaxation stops, often at its first step in the second functional, once it is predicted to gain under 4 meV more in the first or 8 meV in the second, and that gain is counted. One that runs out of steps may have up to 50 meV left. The size correction (after Kumagai and Oba) uses a static permittivity of 20 to 22 by axis.", "VASP then ran HSE06 on four of the defect's structures and on the perfect cell, with the atoms held. Those are the states that were stable in r²SCAN or might become so, with any other spin that lay lowest in PBEsol but that neither of the two could hold, and the hybrid hasn't tested any other charge. The valence-band top is the perfect cell's highest level, moved by r²SCAN's step from its k-point to the true top, and the gap of 0.5 eV is HSE06's by our DFT code.", "Where Cu has a partly filled d or f shell, its levels are less sure, since its structures and spins come from semilocal functionals, and a hybrid too can misplace such a shell.", "Only its likeliest places were calculated, so a lower one may have been missed. Only the nearest neighbours are listed, so longer bonds may be left out."], "caution": "Some of these results are doubtful; see the notes after them.", "structure": {"cell": {"a": 4.158, "c": 7.945}, "sites": [["Ca", "2a", 0, 0, 0], ["Cu", "2c", "1/3", "2/3", 0.25], ["As", "2d", "1/3", "2/3", 0.75]], "relaxed_in": "r²SCAN", "starting_structure": "a calculated one from the Materials Project"}, "values": {"host_band_gap_eV": 0.52}, "ground_state": {"method": "r²SCAN", "program": "our DFT code", "energy_above_hull_meV_per_atom": 0, "magnetic_order": "none"}, "notes_on_the_results": {"notes": ["As the Fermi level rises through the gap, the defect's charge seems to go from +1 to −1. (+1/−1) isn't settled: at a charge of 0, its electron might trap itself in so polar a crystal, and no distortion that would trap it was calculated. Whatever that state's energy, the charges +1 and −1 cross 0.34 eV above the valence-band top and 0.18 eV below the conduction-band bottom, so the donor level is at least that deep. The charge of −1 may not be stable at all, since the state at a charge of 0 may lie lower.", "Counting from the valence-band top, the study from r²SCAN's energies, in the same gap, has (+1/−1) at 0.14 eV.", "At a charge of +1, it has 1 Cu at 2.33 Å, 4 As at 2.53 to 2.63 Å and 3 Ca at 2.73 to 2.76 Å, and one Cu atom has moved 1.2 Å away from it. At a charge of −1, it has 1 As at 2.24 Å, 4 Cu at 2.36 to 2.67 Å and 2 Ca at 2.70 Å, and one As atom has moved 1.0 Å away from it.", "These further numbers aren't settled. By HSE06's own states, at +1, 0, −1 and −2, (+1/0) lies 0.08 eV inside the conduction band.", "The remaining notes are on the crystal's structure and ground state.", "In r²SCAN, a gap as narrow as this crystal's is often half the real one, or less."], "on_the_method": {"known_error": "This sort of defect wasn't checked systematically, but donors' levels deeper than 0.1 eV were 0.3 eV from measured ones on average, and anion vacancies' 0.5 eV."}}, "run_times": {"this_property": ["Our DFT code, r²SCAN single point (6 atoms, 108 k-points): 4 s on 4 vCPUs (AMD EPYC).", "Our DFT code, HSE06 single point with band energies (6 atoms, 196 k-points, bands at 2 k-points): 40 s on 16 vCPUs (AMD EPYC).", "Our DFT code, r²SCAN single point with band energies (6 atoms, 196 k-points, bands at 4 k-points): 6 s on 4 vCPUs (AMD EPYC).", "Our DFT code, r²SCAN DFPT Γ-point phonons, permittivity and Born charges with their ground state (6 atoms, 256 k-points, further k-points of its own for the field's response): 41 s on 16 vCPUs (AMD EPYC).", "pydefect, finite-size charge corrections, 20 runs: 2 to 3 s each on 4 vCPUs, summing to 51 s.", "Its runs, timed or not, include those on the perfect crystal, and the semilocal search for the defect's structures."]}}